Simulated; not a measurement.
{"formula": "Mn2CrSbO6", "space_group": "P2_1/c", "property": "surface energy and band edges", "of": {"face": "(0 0 1)", "termination": "half a plane of Mn2O2, with 2 O at 1.42 Å beneath it as cut"}, "method": {"name": "r²SCAN+U (U = 1.7 eV on Mn and 1 eV on Cr) on a slab, with HSE06 for the band edges that are marked so", "program": "dft", "known_error": "Magnets with a gap are untested, and on ten faces of other crystals ionisation energies were on average 0.8 eV too low in r²SCAN and 0.4 eV off in HSE06, and up to 1.7 and 1.1 too low. No slab in those tests had a U."}, "notes": ["The slab was started in the crystal's magnetic order, and no other was tried at the face.", "The band edges are the crystal's own, and leave out the face's states in the gap.", "The moments are sizes, for each element's outermost atoms, however deep those lie. Each is within a sphere whose radius is about 0.4 of its atom's shortest bond, so a change in that bond at the face changes the value by that alone.", "The cut leaves half of one plane on each side, and a face that ends in a whole plane can have very different values.", "The cut breaks 14.2 Mn–O (2.14 to 2.53 Å), 3.6 Cr–O (2.03 Å) and 3.6 Sb–O (2.00 Å) bonds per nm², besides 7.1 Mn–O (2.66 to 2.75 Å) contacts, for the two new faces together.", "With a U, the d or f electrons at a face may have several states, and no other was sought.", "The slab is bare and stoichiometric. A learned potential (PET-OMat) chose its cut and starting positions, from which r²SCAN+U relaxed it, with its middle held. A reconstruction may have been missed.", "The values leave out spin–orbit coupling.", "The remaining notes are on the crystal's structure and ground state.", "In our tests on oxides, the gap in r²SCAN with a U missed measured ones by 0.5 eV on average, and was about as often too wide as too narrow.", "r²SCAN+U can choose the wrong magnetic order, or give one to a crystal that really has none."], "values": {"surface_energy_J_per_m2": 1.39, "ionisation_energy_eV": 5.45, "electron_affinity_eV": 3.04, "ionisation_energy_hse06_eV": 6.14, "electron_affinity_hse06_eV": 2.6, "gap_at_face_eV": 1.17, "filled_surface_states_above_valence_top_eV": 0.75, "empty_surface_states_below_conduction_bottom_eV": 0.48, "tensile_surface_stress_averaged_over_directions_N_per_m": 1.0, "outer_atoms_move_out_from_slab_middle_A": {"Mn": -0.21, "O": -0.02}, "moment_within_spheres_of_topmost_atoms_μB": {"Mn": 3.97, "Cr": 2.35}, "their_moment_within_spheres_in_the_crystal_μB": {"Mn": 4.21, "Cr": 2.43}}, "structure": {"cell": {"a": 5.225, "b": 5.375, "c": 9.17, "beta": 124.25}, "sites": [["Mn", "4e", 0.2334, 0.0517, 0.7471], ["Cr", "2a", 0, 0, 0], ["Sb", "2d", 0.5, 0, 0.5], ["O", "4e", 0.1291, 0.1915, 0.4395], ["O", "4e", 0.2472, 0.694, 0.4344], ["O", "4e", 0.3714, 0.0543, 0.2512]], "relaxed_in": "r²SCAN+U (U = 1.7 eV on Mn and 1 eV on Cr)", "starting_structure": "a measured one from the Crystallography Open Database", "slab": {"atoms": 120, "thickness_A": 22.7, "surface_cell": {"a": 5.37, "b": 10.45, "gamma": 90.0}}}, "ground_state": {"method": "r²SCAN+U", "program": "dft", "energy_above_hull_meV_per_atom": 31, "magnetic_order": "antiferromagnetic"}, "notes_on_the_results": {"notes": ["Another cut of this face gives 1.39 J/m², as the mean of its two sides."]}, "run_times": {"this_property": ["The learned potential PET-OMat, first guess at the structure, which DFT may not use (40 atoms): 8 s on 4 vCPUs (AMD EPYC).", "The learned potential PET-OMat, screening and relaxations of candidate slabs, 4 runs: from 2.3 min (at most 96 atoms, 1 face) to 11 min (at most 200 atoms, 10 faces) on 16 vCPUs (AMD EPYC), summing to 21 min.", "r²SCAN+U relaxation in a fixed cell, 8 runs (spin-polarised, cell with vacuum): from 97 s (80 atoms, 4 k-points, 6 steps) to 9.3 min (240 atoms, 3 k-points, 8 steps) on 16 vCPUs (AMD EPYC), summing to 43 min.", "r²SCAN+U single point, 15 runs (spin-polarised): from 21 s (40 atoms, 45 k-points) to 6.0 min (240 atoms, 4 k-points, cell with vacuum) on 16 vCPUs (AMD EPYC), summing to 36 min.", "r²SCAN+U single point (40 atoms, 32 k-points, spin-polarised): 1.7 min on 4 vCPUs (Intel Xeon Platinum 8488C).", "r²SCAN+U single point with band energies, 6 runs (spin-polarised): from 16 s (40 atoms, 16 k-points, bands at 1 k-point) to 22 min (240 atoms, 4 k-points, bands at 13 k-points, cell with vacuum) on 16 vCPUs (AMD EPYC), summing to 61 min.", "HSE06 single point with band energies (40 atoms, 16 k-points, bands at 2 k-points, spin-polarised): 78 s on 32 vCPUs (AMD EPYC).", "HSE06 single point, 2 runs (160 atoms, 3 k-points, spin-polarised, cell with vacuum): 7.1 to 12 min each on 32 vCPUs.", "HSE06 single point, 3 runs (80 atoms, spin-polarised, cell with vacuum): from 5.3 min (4 k-points) to 8.9 min (6 k-points) on 16 vCPUs (AMD EPYC), summing to 22 min.", "r²SCAN+U single point, 2 runs (spin-polarised): 81 s (40 atoms, 32 k-points) and 3.2 min (80 atoms, 8 k-points, cell with vacuum) on 4 vCPUs.", "r²SCAN+U single point (80 atoms, 8 k-points, spin-polarised, cell with vacuum): 79 s on 16 vCPUs (AMD EPYC).", "r²SCAN+U relaxation in a fixed cell, 2 runs (80 atoms, 6 k-points, spin-polarised, cell with vacuum): 1.8 min (5 steps) and 5.8 min (7 steps) on 16 vCPUs (AMD EPYC).", "Together these used 63 vCPU-hours.", "These runs were for 5 cuts of its faces together."]}}